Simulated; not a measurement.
{"formula": "YTiMnGe2", "space_group": "I-4m2", "property": "magnetic moments under pressure", "method": {"name": "r²SCAN, from cells of slightly less and more volume with the shape and atoms relaxed, at 0 K", "program": "dft", "known_error": "In our tests of r²SCAN on three strongly magnetic metals, the net moment's fall with pressure was within 12% of the measured one in two of them, but three times too small in YFe₂, and in 29 crystals whose d ln m/d ln V was 1 or more, another meta-GGA found no magnetic order in half, and typically differed by a factor of two in the rest."}, "notes": ["The remaining notes are on the crystal's structure and ground state.", "r²SCAN can give a metal moments that are too large, or that the real one lacks, and can choose the wrong order."], "values": {"log_moment_slope_with_log_volume": 1.05, "hydrostatic_bulk_modulus_GPa": 88.4}, "structure": {"cell": {"a": 4.029, "c": 11.423}, "sites": [["Y", "2a", 0, 0, 0], ["Ti", "2c", 0, 0.5, 0.25], ["Mn", "2d", 0, 0.5, 0.75], ["Ge", "4e", 0, 0, 0.3894]], "relaxed_in": "r²SCAN", "starting_structure": "a calculated one from the Alexandria database"}, "ground_state": {"method": "r²SCAN", "program": "dft", "energy_above_hull_meV_per_atom": 54, "magnetic_order": "antiferromagnetic"}, "notes_on_the_results": {"notes": ["With 2% less and more volume (steps of 0.02 in ln V), and the shape and atoms relaxed, in the same magnetic order, the pressure changes by +1.83 and −1.70 GPa, which is a bulk modulus of 88.4 GPa. Each 1% of volume changes a by 0.38% and c by 0.24%.", "The integral of the spin density's size, which is 0.98 μB per atom, changes by −2.19% when squeezed and by +2.02% when stretched, so d ln m/d ln V is 1.05."]}, "run_times": {"this_property": ["r²SCAN relaxation in a fixed cell, 5 runs (10 atoms, 432 k-points, spin-polarised): from 16 s (1 step) to 37 s (3 steps) on 16 vCPUs, summing to 2.4 min."]}}